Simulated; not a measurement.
{"formula": "Rb2CaBrCl3", "space_group": "Immm", "property": "Bader charges", "method": {"name": "r²SCAN+rVV10, with Bader's analysis of the density", "program": "our DFT code", "known_error": "In our tests on over 100 crystals, our DFT code's and VASP's mean charges of an element differed by 0.01 e in the median, and by about 0.3 e at most, in perchlorates, where our DFT code's match a calculation with all the electrons."}, "notes": ["A Bader charge is not an oxidation state: in a salt it's usually smaller, and in an alloy it also counts how the atoms share the space.", "Our own script averages the atoms' charges, and gives any maximum of the density on a bond between two like atoms of a non-metal or metalloid to those atoms.", "The remaining notes are on the crystal's structure and ground state.", "The gap of a halide in r²SCAN+rVV10 is typically 25 to 35% too narrow, by our tests."], "structure": {"cell": {"a": 5.303, "b": 5.56, "c": 16.416}, "sites": [["Rb", "4i", 0, 0, 0.3573], ["Ca", "2a", 0, 0, 0], ["Br", "2d", 0.5, 0, 0.5], ["Cl", "2b", 0, 0.5, 0.5], ["Cl", "4i", 0, 0, 0.1642]], "relaxed_in": "r²SCAN+rVV10", "starting_structure": "a calculated one from the Alexandria database"}, "values": {"mean_charges_e": {"Rb": 0.88, "Ca": 1.56, "Br": -0.8, "Cl": -0.84}, "mean_basin_volumes_Å3": {"Rb": 30.7, "Ca": 12.5, "Br": 38.1, "Cl": 38.6}}, "ground_state": {"method": "r²SCAN+rVV10", "program": "our DFT code", "energy_above_hull_meV_per_atom": 59, "magnetic_order": "none"}, "notes_on_the_results": {"notes": ["The basins leave out 6% of the cell, where the density is under 0.001 electrons per bohr³."]}, "run_times": {"this_property": ["Our DFT code, r²SCAN+rVV10 single point with Bader charges (7 atoms, 147 k-points): 25 s on 4 vCPUs (Intel Xeon)."]}}